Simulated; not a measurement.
{"formula": "NbCo4Au", "space_group": "F-43m", "property": "relaxed structure and formation energy", "method": {"name": "r²SCAN", "program": "our DFT code", "known_error": "On magnetic metals in our tests, it missed measured formation enthalpies by 0.08 eV per atom and volumes by 2% on average. Its competing phases and elements may have used any of our builds. Put on one zero, their energies agreed within 0.13 meV per atom in nine of ten, but about one magnetic run in fifty ended in another state."}, "notes": ["A learned potential took the relaxation's first steps, and DFT finished it. No distortion of lower symmetry was looked for, except any that an order of spins or orbitals brings, so the crystal may be unstable against one.", "The values with spin–orbit coupling rest on a further run, with no atom moved and the spins started along c. All the others leave it out. In our tests on six compounds, our DFT code and VASP differed by 0.01 eV per atom on average in the coupling's effect on the formation energy.", "The hull is built from a list of measured and predicted phases of these elements, in the same method. Most of those were relaxed by a learned potential and then loosely by DFT, which in a few left the potential's cell as it was.", "In our tests the cohesive energies of 22 transition metals missed by 0.4 eV per atom on average, and a compound carries its elements' errors in proportion.", "The states at the Fermi level are averaged over about 0.1 eV.", "The formation energy is relative to bcc Nb, ferromagnetic fcc Co (lower in r²SCAN than its usual form) and fcc Au.", "Our list of phases has no other structure of this formula, so none was compared.", "r²SCAN puts the magnetic metals Cr, Fe and Co too low in energy beside many of their compounds, so one that has been made can seem unstable, most of all where that element is among its competing phases. In our tests, the formation energies of CoSb, Co₂P, Zr₂Co, HfCo₂, FeGe, FeSi and Cr₃Si lay about 0.1 to 0.2 eV per atom above measured ones, but those of Pt's alloys with Cr or Fe (CrPt₃, FePt, FePt₃ and Fe₃Pt) lay about as far below.", "r²SCAN can give a metal moments that are too large, or that the real one lacks, and can choose the wrong order."], "values": {"formation_energy_eV_per_atom": -0.041, "energy_above_hull_meV_per_atom": 22, "cohesive_energy_eV_per_atom": 4.83, "band_gap_eV": 0.0, "states_at_fermi_level_per_eV_per_atom": 0.97, "unenhanced_sommerfeld_coefficient_mJ_per_K2_per_mol_of_atoms": 2.29, "density_g_per_cm3": 11.31, "volume_Å3_per_atom": 12.87, "magnetic_order": "ferrimagnetic", "kind_of_order_is_decided_in_this_method": true, "net_moment_μB_per_formula_unit": 5.95, "formation_energy_with_spin_orbit_eV_per_atom": -0.054, "band_gap_with_spin_orbit_eV": 0.0, "states_at_fermi_level_with_spin_orbit_per_eV_per_atom": 1.02, "dimensions_of_bonding": 3, "is_polar": false, "nearest_neighbours_Å": {"Co–Co": 2.38, "Co–Au": 2.8, "Nb–Co": 2.8}, "neighbours": {"Nb": "12 Co at 2.80 Å and 4 Au at 2.93 Å", "Co": "6 Co (3 at 2.38 and 3 at 2.40 Å), 3 Nb at 2.80 Å and 3 Au at 2.80 Å [icosahedron]", "Au": "12 Co at 2.80 Å and 4 Nb at 2.93 Å"}, "lowest_mixture_of_other_formulas": [{"formula": "Co", "share_of_atoms": 0.583}, {"formula": "NbAu2", "space_group": "P6/mmm", "share_of_atoms": 0.25, "formation_energy_eV_per_atom": -0.168, "structure_is_from": "the Materials Project"}, {"formula": "NbCo", "space_group": "Pm-3m", "share_of_atoms": 0.167, "formation_energy_eV_per_atom": -0.127, "structure_is_from": "the Materials Project"}], "energy_above_that_mixture_meV_per_atom": 22}, "structure": {"cell": {"a": 6.759}, "sites": [["Nb", "4a", 0, 0, 0], ["Co", "16e", 0.6257, 0.6257, 0.6257], ["Au", "4c", 0.25, 0.25, 0.25]], "relaxed_in": "r²SCAN", "before_relaxation": {"source": "a calculated one from the Alexandria database", "space_group": "F-43m", "cell": {"a": 6.76}, "sites": [["Nb", "4a", 0, 0, 0], ["Co", "16e", 0.625, 0.625, 0.625], ["Au", "4c", 0.25, 0.25, 0.25]]}}, "run_times": {"relaxation_and_ground_state": ["The learned potential PET-OMat, first guess at the structure, which DFT may not use (6 atoms): 11 s on 4 vCPUs (AMD EPYC).", "Our DFT code, r²SCAN single point (6 atoms, 5×5×5 k-mesh, spin-polarised): 14 s on 4 vCPUs (AMD EPYC).", "Our DFT code, r²SCAN relaxation, 2 runs (6 atoms, 8×8×8 k-mesh, spin-polarised): 13 s (2 steps) and 18 s (5 steps) on 4 vCPUs (AMD EPYC).", "Our DFT code, r²SCAN relaxation, 2 runs (spin-polarised, 6 steps): 18 s (12 atoms, 256 k-points) and 19 s (6 atoms, 8×8×8 k-mesh) on 16 vCPUs (AMD EPYC).", "Our DFT code, r²SCAN single point, 13 runs: from 6 s (6 atoms, 8×8×8 k-mesh, light settings) to 37 s (12 atoms, 256 k-points, spin-polarised, light settings) on 4 vCPUs, summing to 4.7 min.", "Our DFT code, r²SCAN single point (12 atoms, 256 k-points, spin-polarised, light settings): 17 s on 16 vCPUs (AMD EPYC).", "Our DFT code, r²SCAN single point with band energies (6 atoms, 11×11×11 k-mesh, bands at 108 k-points, spin-polarised): 30 s on 4 vCPUs (AMD EPYC).", "Our DFT code, r²SCAN single point with density of states (6 atoms, 6×6×6 k-mesh, 12×12×12 k-mesh for the density of states, spin-polarised): 17 s on 4 vCPUs (AMD EPYC).", "Our DFT code, r²SCAN+SOC single point with density of states (6 atoms, 6×6×6 k-mesh, 12×12×12 k-mesh for the density of states): 21 s on 16 vCPUs (AMD EPYC).", "Together these used 46 vCPU-minutes."]}}